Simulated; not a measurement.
{"formula": "LaPdPtAl", "space_group": "R3m", "property": "Bader charges", "method": {"name": "r²SCAN, with Bader's analysis of the density", "program": "our DFT code", "known_error": "In our tests on over 100 crystals, our DFT code's and VASP's mean charges of an element differed by 0.01 e in the median, and by about 0.3 e at most, in perchlorates, where our DFT code's match a calculation with all the electrons."}, "notes": ["A Bader charge is not an oxidation state: in a salt it's usually smaller, and in an alloy it also counts how the atoms share the space.", "Our own script averages the atoms' charges, and gives any maximum of the density on a bond between two like atoms of a non-metal or metalloid to those atoms.", "Electrons between the atoms, as in an electride, count as an atom's unless the density has a maximum there.", "The values leave out spin–orbit coupling."], "structure": {"cell": {"a": 4.352, "c": 15.267}, "sites": [["La", "3a", 0, 0, 0], ["Pd", "3a", 0, 0, 0.2085], ["Pt", "3a", 0, 0, 0.7911], ["Al", "3a", 0, 0, 0.4941]], "relaxed_in": "r²SCAN", "starting_structure": "a calculated one from the Alexandria database"}, "values": {"mean_charges_e": {"La": 1.6, "Pd": -1.25, "Pt": -2.06, "Al": 1.71}, "mean_basin_volumes_Å3": {"La": 21.8, "Pd": 24.1, "Pt": 28.7, "Al": 8.8}}, "ground_state": {"method": "r²SCAN", "program": "our DFT code", "energy_above_hull_meV_per_atom": 31, "magnetic_order": "none"}, "run_times": {"this_property": ["Our DFT code, r²SCAN single point with Bader charges (4 atoms, 2,560 k-points): 30 s on 4 vCPUs (AMD EPYC)."]}}